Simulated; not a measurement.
{"material": "Pm-3m LaAlO₃(110) on Im-3m Ta(110)", "what": "A dielectric film's permittivity, and the inverse capacitance of its ideal interface, calculated in r²SCAN+rVV10", "check_against_measurements": "The interface capacitance from this method failed its check against measurements, so it is only an ideal, abrupt interface's and shouldn't be taken for a real device's. On six measured capacitors it did worse than guessing, being about 60 m²/F too low for two of amorphous Al₂O₃, for which sapphire stood in, and from 7 too low to 9 too high for the others. The permittivities were far better than guessing, but also missed the bars that were set beforehand: the static one through a few crystals with soft modes, and the electronic one narrowly.", "cell": {"method": "Both lattices are from r²SCAN+rVV10 in VASP, and the electrode is strained to fit the film. This is the pair's smallest fit, whose faces needn't be those that would grow. The learned potential PET-MAD, with D3's dispersion, relaxed 32 placings and chose the endings and how the two lie. r²SCAN+rVV10 in our DFT code then relaxed the stack to 0.01 eV/Å, within any symmetry that it nearly had, and with the electrode's last 3 Å held where that potential left it. The DFT runs have no spin. It wasn't searched for unstable modes, and nothing tests whether the two would react.", "film": {"bulk_lattice_lengths_A": [3.775, 3.775, 3.775], "atoms": 120, "thickness_between_outer_atoms_A": 21.2, "plane_at_the_interface_before_relaxing": "3 O"}, "electrode": {"bulk_lattice_lengths_A": [3.294, 3.294, 3.294], "atoms": 40, "thickness_between_outer_atoms_A": 9.5, "plane_at_the_interface_before_relaxing": "8 Ta", "strain_in_the_plane": "−0.8% and −0.8%"}, "shortest_distance_across": "2.14 Å, from the electrode's Ta to the film's O"}, "definitions": "The permittivity is along the film's normal. For a film of thickness t, 1/C per area is t/(ε ε₀) plus this one interface's inverse capacitance, and a capacitor's other interface adds its own. t counts from where the film would begin if all its atoms had the density of its middle, and each Å by which that plane is moved into the film adds 11.29/ε m²/F. A negative value only means that the film acts thinner than t. The added oxide thickness is the same quantity in Å of SiO₂. The electrode's imperfect screening is included. A small part of that, the Fermi level's rise within its bands, was worked out from its levels outside the program. Here t counts from 1.32 Å above the electrode's highest atom. Our DFT code's own output counts t from the input's dielectric_boundary, midway between the two sides, and lacks that small part, so it prints another value.", "with_relaxed_ions": {"method": "r²SCAN+rVV10, on 4×3 k-points with 0.15 eV of Gaussian smearing. A charged sheet over the film draws in 3×10¹² holes per cm², and the values come from a straight line through the potential's change in the film. The ions relax in its field, at 0 K, with the film free along its normal and in shear but clamped in its plane. Constant forces cancel those that the first relaxation left. Electrons were tried first, with frozen ions, and gave no value.", "program": "Our DFT code (PAW, 500 eV)", "known_error": "The permittivity was a median of 4% from measurements at room temperature, on 39 crystals, but four of the five measured above 30 came out 18 to 110% too high. The inverse capacitance failed its check, and in trials on about 40 stacks a thicker film, a tighter relaxation or an electrode's finer k-mesh moved it by up to 0.8 m²/F, but for one that then fell into another structure.", "errors_from_the_lines_bend_and_any_leak_alone": {"permittivity": 0.1, "inverse_capacitance_m2_per_F": 0.02}, "static_permittivity": 29.6, "inverse_interface_capacitance_m2_per_F": 0.0, "added_oxide_thickness_A": 0.0}, "with_frozen_ions": {"method": "r²SCAN+rVV10, on 4×3 k-points with 0.15 eV of Gaussian smearing. A charged sheet over the film draws in 3×10¹² holes per cm², and the values come from a straight line through the potential's change in the film. The ions are frozen. Electrons were tried first, with frozen ions, and gave no value.", "program": "Our DFT code (PAW, 500 eV)", "known_error": "The permittivity was 5% too high on average, against 36 measured crystals. This inverse capacitance wasn't compared with measurements. A k-mesh twice as fine moved it by up to 0.3 m²/F on ten electrodes. VASP repeated it within 0.5 on five of the six stacks that had a value in both codes.", "warnings": ["Some of these results are doubtful; see the notes after them."], "errors_from_the_lines_bend_and_any_leak_alone": {"permittivity": 0.05, "inverse_capacitance_m2_per_F": 0.3}, "electronic_permittivity": 4.51, "inverse_interface_capacitance_m2_per_F": -2.3, "added_oxide_thickness_A": -0.8, "notes_on_the_results": {"warnings": ["The gate stack's results may be inaccurate because the permittivity varies by 1.2% near the middle of the film. Use a thicker film of one material."]}}, "bulk_crystal": {"method": "The dielectric response of the film's bulk crystal in r²SCAN+rVV10, along the film's normal, at 0 K and in a fixed cell", "program": "our DFT code", "known_error": "Against measurements, the electronic value was 5% too high on average (41 crystals). The static one was a median of 5% off (43), but up to 60% too high where a mode is soft, and over three times too high in rutile.", "pressure_at_this_lattice_GPa": 0.5, "static_permittivity": 29.5, "electronic_permittivity": 4.48}, "structure": {"about": "As relaxed above. The first 120 atoms are the film's.", "cell_in_the_plane_A": [[3.775, 5.338], [-7.55, 5.338]], "symbols": "O La Al O O O La Al O O O La Al O O O La Al O O O La Al O O O La Al O O O La Al O O O La Al O O O La Al O O O La Al O O O La Al O O O La Al O O O La Al O O O La Al O O O La Al O O O La Al O O O La Al O O O La Al O O O La Al O O O La Al O O O La Al O O O La Al O O O La Al O O O La Al O O Ta Ta Ta Ta Ta Ta Ta Ta Ta Ta Ta Ta Ta Ta Ta Ta Ta Ta Ta Ta Ta Ta Ta Ta Ta Ta Ta Ta Ta Ta Ta Ta Ta Ta Ta Ta Ta Ta Ta Ta", "positions_A": "-1.86 7.01 37.82; -3.75 7.99 36.89; -1.86 5.53 36.75; -3.75 5.24 36.91; -1.86 9.30 35.65; -1.86 6.58 35.29; -3.75 10.68 34.13; -1.86 8.04 34.15; -3.75 8.06 34.15; -1.86 6.80 32.70; -5.64 4.11 32.89; -3.75 8.03 31.46; -5.64 5.38 31.46; -3.75 10.70 31.47; -5.64 3.98 30.18; -1.86 6.65 30.07; -3.75 5.36 28.79; -1.86 8.03 28.79; -3.75 8.04 28.79; -1.86 6.74 27.41; -5.64 4.07 27.50; -3.75 8.03 26.12; -1.86 5.37 26.12; -3.75 5.36 26.13; -1.87 9.34 24.82; -1.87 6.66 24.74; -3.75 5.36 23.45; -1.86 8.04 23.45; -3.75 8.03 23.43; -1.85 6.74 22.06; -1.87 9.40 22.15; -3.76 8.03 20.79; -1.87 5.35 20.79; -3.76 5.35 20.84; -1.91 9.32 19.49; -1.98 6.63 19.36; -3.77 5.32 18.14; -1.85 8.04 18.15; -3.73 8.08 17.89; -5.47 3.96 16.79; -5.64 7.01 37.82; 0.03 2.65 36.89; -5.64 5.53 36.75; -3.75 10.57 36.91; 1.91 3.96 35.65; -5.64 6.58 35.29; 0.03 5.34 34.13; 1.91 2.70 34.15; 0.03 2.72 34.16; -5.64 6.80 32.70; 1.91 4.11 32.89; 0.03 2.69 31.46; 1.91 5.38 31.46; 0.03 5.36 31.47; 1.91 3.98 30.18; -5.64 6.65 30.07; 0.03 0.03 28.79; 1.91 2.69 28.79; 0.03 2.70 28.79; -5.63 6.74 27.41; 1.91 4.07 27.49; 0.03 2.70 26.12; -5.64 5.37 26.12; 0.03 0.03 26.12; 1.92 4.00 24.81; -5.63 6.67 24.75; 0.03 0.03 23.44; -5.64 8.04 23.45; 0.03 2.69 23.46; -5.63 6.75 22.07; 1.90 4.07 22.13; 0.04 2.70 20.76; -5.64 5.36 20.79; 0.04 0.06 20.82; 2.00 3.97 19.46; -5.58 6.66 19.35; -7.47 5.39 18.10; -5.62 8.07 18.06; 0.03 2.74 18.22; 1.86 4.22 16.67; -1.86 1.67 37.82; 0.03 7.99 36.89; 1.91 5.53 36.75; 0.03 5.24 36.91; -1.86 3.96 35.65; 1.91 6.58 35.29; -3.75 5.34 34.13; -1.86 2.70 34.15; -3.75 2.72 34.16; -1.86 1.46 32.70; -1.86 4.11 32.89; -3.75 2.69 31.46; -1.86 5.38 31.46; -3.75 5.36 31.47; -1.86 3.98 30.19; -1.86 1.31 30.07; 0.03 5.36 28.79; -1.86 2.69 28.79; -3.75 2.70 28.79; -1.86 1.40 27.41; -1.86 4.07 27.50; 0.03 8.03 26.12; 1.91 5.37 26.11; 0.03 5.37 26.11; -1.86 3.99 24.83; -1.86 1.32 24.73; 0.03 5.36 23.44; -1.86 2.70 23.45; 0.03 8.04 23.46; -1.88 1.42 22.04; -1.84 4.08 22.17; 0.02 8.02 20.80; 1.93 5.36 20.74; 0.03 5.38 20.73; -1.89 3.96 19.54; 1.96 6.60 19.30; -0.01 5.31 18.07; -1.89 2.72 18.17; 0.00 7.93 18.27; -2.02 4.04 16.88; 0.39 5.42 6.00; 1.33 6.75 8.23; 0.38 5.42 10.55; 1.32 6.76 12.86; 0.47 5.44 15.03; -3.39 8.09 6.00; -2.44 9.42 8.23; -3.40 8.08 10.60; -2.43 9.41 12.95; -3.38 8.01 15.46; -0.56 8.09 6.00; -3.39 4.08 8.23; -0.56 8.10 10.58; -3.40 4.10 12.97; -0.60 8.03 15.30; -1.50 2.75 6.00; -0.56 4.08 8.23; -1.50 2.74 10.56; -0.58 4.08 12.86; -1.51 2.75 15.19; 3.22 5.42 6.00; 0.39 1.41 8.23; 3.24 5.41 10.55; 0.40 1.39 12.87; 3.14 5.43 15.13; -5.28 5.42 6.00; -4.33 6.75 8.23; -5.26 5.42 10.59; -4.32 6.76 12.96; -5.35 5.44 15.25; -2.44 5.42 6.00; -1.50 6.75 8.23; -2.45 5.42 10.58; -1.51 6.78 12.89; -2.29 5.48 15.25; 1.33 2.75 6.00; 2.27 4.08 8.23; 1.32 2.74 10.56; 2.29 4.05 12.89; 1.27 2.70 15.22"}, "run_times": ["structure search with the learned potential PET-MAD and D3 (160 atoms): 445 s on 16 vCPUs (AMD EPYC).", "r²SCAN+rVV10 relaxation of the stack in our DFT code (160 atoms): 721 s on 32 vCPUs (AMD EPYC).", "r²SCAN+rVV10 gating of the stack with frozen ions in our DFT code, 2 runs (160 atoms): 628 to 861 s each on 32 vCPUs (AMD EPYC).", "r²SCAN+rVV10 gating of the stack with relaxed ions in our DFT code (160 atoms): 11,651 s on 60 vCPUs (Intel Xeon).", "r²SCAN+rVV10 dielectric response of the bulk crystal in our DFT code (5 atoms): 20 s on 16 vCPUs (AMD EPYC)."]}